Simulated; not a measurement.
{"formula": "SrCa5S6", "space_group": "C2/m", "property": "point defect", "of": {"defect": "S vacancy", "site": ["S", "8j", 0.2446, 0.3294, 0.746]}, "method": {"name": "HSE06 supercell at one k-point, with the atoms held where r²SCAN left them after a search in PBEsol, and corrected for its size", "program": "VASP 6.6.1, with our DFT code for the band gap and the permittivities, and pydefect 0.10.1 for the correction", "known_error": "Seven anion vacancies' levels were 0.5 eV from measured ones on average."}, "notes": ["Charges from +2 to 0 were calculated, in a supercell of 48 atoms whose images lie 10.8 Å apart. There, at one mean-value k-point, away from Γ, VASP relaxed seven defect structures with PBEsol, and then, with r²SCAN, the best at each charge that the defect held. A relaxation stops, often at its first step in the second functional, once it is predicted to gain under 4 meV more in the first or 8 meV in the second, and that gain is counted. One that runs out of steps may have up to 50 meV left. The size correction (after Kumagai and Oba) uses a static permittivity of 11.0. Of two sites it is on the one that is lowest at a charge of +2, by 0.10 eV in PBEsol. Its other charges were started only there, and on another site its levels may differ.", "The remaining notes are on the crystal's structure and ground state.", "The gap in r²SCAN is typically 20 to 30% too narrow, by our tests."], "caution": "Some of these results are doubtful; see the notes after them.", "values": {"host_band_gap_eV": 3.42, "stable_charges": [2, 1, 0], "further_charges_may_be_stable": true, "transition_levels": [{"charges": "+2/+1", "above_valence_band_eV": 1.79, "below_conduction_band_eV": 1.64}, {"charges": "+1/0", "above_valence_band_eV": 2.84, "below_conduction_band_eV": 0.58}]}, "structure": {"cell": {"a": 7.053, "b": 12.215, "c": 7.05, "beta": 109.49}, "sites": [["Sr", "2a", 0, 0, 0], ["Ca", "2d", 0, 0.5, 0.5], ["Ca", "4g", 0, 0.3331, 0], ["Ca", "4h", 0, 0.1664, 0.5], ["S", "4i", 0.2561, 0, 0.7447], ["S", "8j", 0.2446, 0.3294, 0.746]], "relaxed_in": "r²SCAN", "starting_structure": "a calculated one from the Alexandria database"}, "ground_state": {"method": "r²SCAN", "program": "our DFT code", "energy_above_hull_meV_per_atom": 10, "magnetic_order": "none"}, "notes_on_the_results": {"notes": ["VASP then ran HSE06 on three of the defect's structures and on the perfect cell, with the atoms held. Those are the states that were stable in r²SCAN or might become so, and the hybrid hasn't tested any other charge. The valence-band top is the perfect cell's highest level, moved by r²SCAN's step from its k-point to the true top, and the gap of 3.4 eV is HSE06's by our DFT code.", "As the Fermi level rises through the gap, the defect's charge goes from +2 to +1, then 0. (+2/+1) lies 1.79 eV above the valence-band top and 1.64 eV below the conduction-band bottom. (+1/0) lies 2.84 eV above the valence-band top and 0.58 eV below the conduction-band bottom. No negative state was found to be stable in the gap.", "Counting from the valence-band top, the study from r²SCAN's energies, in the same gap, has (+2/+1) at 1.74 eV; (+1/0) at 2.89 eV.", "At a charge of +2, its 5 nearest Ca (at first 2.82 to 2.89 Å away) move about 0.25 Å outwards, and its nearest Sr (at first 2.94 Å away) moves about 0.1 Å outwards. At a charge of +1, with one unpaired electron and 64% of the atoms' spin on one Sr and five Ca, its 5 nearest Ca (at first 2.82 to 2.89 Å away) move about 0.1 Å outwards, and its nearest Sr (at first 2.94 Å away) moves by under 0.05 Å on average. At a charge of 0, its 5 nearest Ca (at first 2.82 to 2.89 Å away) move by under 0.05 Å on average, and its nearest Sr (at first 2.94 Å away) moves about 0.1 Å inwards.", "No run was made at a negative charge, since the search stops where PBEsol shows no level of the defect's own for more electrons, so such a state isn't ruled out.", "HSE06 often makes so wide a gap too narrow, by a few tenths of an eV or, in the widest, by over 2 eV, so levels may lie further from one edge or both than is given, and one just inside the true gap may be missed."]}, "run_times": {"this_property": ["Our DFT code, r²SCAN single point (12 atoms, 36 k-points): 7 s on 4 vCPUs (AMD EPYC).", "Our DFT code, HSE06 single point with band energies (12 atoms, 36 k-points, bands at 1 k-point): 30 s on 16 vCPUs (AMD EPYC).", "Our DFT code, r²SCAN single point with band energies (12 atoms, 4×4×4 k-mesh, bands at 4 k-points): 8 s on 4 vCPUs (AMD EPYC).", "Our DFT code, r²SCAN DFPT Γ-point phonons, permittivity and Born charges with their ground state (12 atoms, 36 k-points, further k-points of its own for the field's response): 26 s on 16 vCPUs (AMD EPYC).", "pydefect, finite-size charge corrections, 9 runs: 1 to 3 s each on 4 vCPUs (AMD EPYC), summing to 16 s.", "Its runs, timed or not, include those on the perfect crystal, and the semilocal search for the defect's structures."]}}